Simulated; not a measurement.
{"formula": "RbLiHg2Br6", "space_group": "P1", "property": "orbital make-up of the electronic states", "method": {"name": "r²SCAN+rVV10, with Löwdin's projections of the states", "program": "our DFT code", "known_error": "In our tests on 61 crystals, our DFT code and VASP agreed within 0.05 eV on a centre and 1 point on a share nine times in ten, but another choice of orbitals often changes a share by 10 to 60% of itself, and typically moves a centre by 0.1 eV, or by 0.3 for an early metal's d and 0.7 for a metal's p."}, "notes": ["Our DFT code projects the states on free atoms' orbitals, made orthogonal by Löwdin's method, and our own script averages over energy, so counts and shares are approximate.", "A shell's centre is the mean energy of the middle 80% of its filled states, over all its element's atoms, and its marks are the means around their 10% and 90% points. Its count includes its share of the bonds, so a formally empty shell has one too.", "Energies are from the valence-band top, and states are counted down to −17 eV. A shell may have gaps between its marks, so its centre is a mean and needn't be a level. Weight in a distant band can pull a mark far out, and the centre too.", "The shares of the highest filled and the lowest empty state are means over any states that are degenerate with them. Those within 0.3 eV can differ, since a flatter band nearby can outweigh that state.", "These states are calculated without spin–orbit coupling, which would split Br 4p, Hg 5d and Rb 4p.", "The remaining notes are on the crystal's structure and ground state.", "The gap of a halide in r²SCAN+rVV10 is typically 25 to 35% too narrow, by our tests."], "caution": "Some of these results are doubtful; see the notes after them.", "structure": {"cell": {"a": 6.885, "b": 7.492, "c": 7.607, "alpha": 113.76, "beta": 90.58, "gamma": 111.89}, "sites": [["Rb", "1a", 0, 0, 0], ["Li", "1a", 0.5789, 0.1363, 0.6545], ["Hg", "1a", 0.238, 0.4952, 0.6452], ["Hg", "1a", 0.6935, 0.5381, 0.2551], ["Br", "1a", 0.0537, 0.5171, 0.3174], ["Br", "1a", 0.421, 0.2651, 0.412], ["Br", "1a", 0.409, 0.3876, 0.9446], ["Br", "1a", 0.4936, 0.9108, 0.8476], ["Br", "1a", 0.7971, 0.9539, 0.42], ["Br", "1a", 0.9197, 0.4799, 0.8242]], "relaxed_in": "r²SCAN+rVV10", "starting_structure": "a calculated one from the Alexandria database"}, "values": {"filled_shells": {"Rb 4p": {"electrons_per_atom": 6.0, "centre_eV": -9.21, "lower_mark_eV": -9.2, "upper_mark_eV": -9.2}, "Hg 5d": {"electrons_per_atom": 10.0, "centre_eV": -5.56, "lower_mark_eV": -5.9, "upper_mark_eV": -4.2}, "Br 4p": {"electrons_per_atom": 5.6, "centre_eV": -1.29, "lower_mark_eV": -3.6, "upper_mark_eV": -0.3}}, "shares_within_0.3_eV_of_the_valence_band_top_percent": {"Br 4p": 93, "Hg 5d": 6, "the rest": 2}, "shares_within_0.3_eV_of_the_conduction_band_bottom_percent": {"Br 4p": 38, "Hg 5d": 2, "the rest": 60}, "shares_of_the_highest_filled_state_percent": {"Br 4p": 92, "Hg 5d": 7, "the rest": 1}, "shares_of_the_lowest_empty_state_percent": {"Br 4p": 36, "Hg 5d": 2, "the rest": 62}}, "ground_state": {"method": "r²SCAN+rVV10", "program": "our DFT code", "energy_above_hull_meV_per_atom": 66, "magnetic_order": "none"}, "notes_on_the_results": {"notes": ["The highest energy at which Rb 4p holds most of the states is −9.15 eV, and the next band begins 3.10 eV above that.", "The rest of the states lies in shells that aren't named, such as most elements' outer s, or in no orbital, as between the atoms. At the conduction-band bottom it is so large that the named shells are a poor description. Most metals' empty p shells aren't projected on, so their neighbours' counts and shares take in part of that weight.", "The remaining notes are on the crystal's structure and ground state.", "The crystal's relaxation moved far from the starting structure."]}, "run_times": {"this_property": ["Our DFT code, r²SCAN+rVV10 single point with density of states (10 atoms, 4×4×4 k-mesh, 648-point k-mesh for the density of states): 97 s on 16 vCPUs (Intel Xeon)."]}}